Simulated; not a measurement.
{"formula": "Bi3O2Se3", "space_group": "I4/mmm", "property": "large polarons", "method": {"name": "r²SCAN+rVV10, by Fröhlich's model and Feynman's solution of it, from the band masses, the Born charges and the vibrations at Γ, with the response to a field in r²SCAN", "program": "dft", "known_error": "In our tests on six simple semiconductors and halides, the electrons' coupling lay within 20% of the value that follows from measurements in five (listed by Devreese, arXiv:cond-mat/0004497) and was half of it in CuCl (whose measured phonon we took from memory), and holes, edges of d or f bands and compounds of Pb, Bi or Po weren't tested."}, "notes": ["Spin–orbit coupling is left out. Where an edge is made of the levels of Bi or Se, other than s levels, it can change that carrier's mass severalfold, and the other values change with the mass.", "Masses are in electron masses, at the polar phonons' energy from each band edge, and α is the Fröhlich coupling. The model leaves out short-range forces, which can trap a carrier whatever its α.", "Here k is in the reciprocal vectors of the cell that is given.", "The remaining notes are on the crystal's structure and ground state.", "The ground state's two gaps alone don't show whether spin–orbit coupling has inverted the bands.", "Without spin–orbit coupling, the gap in r²SCAN+rVV10 of a compound of Pb, Bi or Po can be far wider than the real one, as it is in PbTe and Bi₂Te₃.", "With spin–orbit coupling a gap in r²SCAN+rVV10 is usually too narrow, unless the bands are inverted, so it needn't be nearer the real one than the gap without."], "caution": "Some of these results are doubtful; see the notes after them.", "values": {"electron_frohlich_coupling": null, "electron_polaron_binding_meV": null, "electron_polaron_mass_m_e": null, "hole_frohlich_coupling": null, "hole_polaron_binding_meV": null, "hole_polaron_mass_m_e": null, "mean_longitudinal_polar_phonon_meV": null}, "structure": {"cell": {"a": 4.017, "c": 44.73}, "sites": [["Bi", "4e", 0, 0, 0.0579], ["Bi", "4e", 0, 0, 0.2049], ["Bi", "4e", 0, 0, 0.3869], ["O", "8g", 0, 0.5, 0.0856], ["Se", "4e", 0, 0, 0.146], ["Se", "4e", 0, 0, 0.2825], ["Se", "4e", 0, 0, 0.4738]], "relaxed_in": "r²SCAN+rVV10", "starting_structure": "a calculated one, made by putting other elements into a structure from the Materials Project or the Crystallography Open Database and relaxing it with the learned potential PET-OMat"}, "ground_state": {"method": "r²SCAN+rVV10", "program": "dft", "energy_above_hull_meV_per_atom": 39, "magnetic_order": "none"}, "notes_on_the_results": {"notes": ["A polar vibration is so soft that the coupling depends on small errors in the forces. The lowest polar one lies at 16 cm⁻¹, and its kinetic energy is 74% Bi and 25% Se. Adding (2.5 meV)² to the square of each vibration's energy changes the coupling by more than our limit of 8%.", "ε∞ is 14.49 and ε₀ is 116, and 1/ε∞ − 1/ε₀, as a mean over directions, is 0.0598. The longitudinal polar modes that screen most lie between 9 and 55 meV. One mean stands for them only roughly. Of all this, only ε∞ counts as a value.", "Electrons, at a point near k = (0.46, 0, 1): the conductivity mass is 0.21, and α uses ⟨√m⟩² = 0.26. Summed over the polar modes, α is 0.84, and with a mean phonon of 22 meV the length √(ħ/2mω) is 25.9 Å. The polaron is bound by 18.8 meV, and its mass is 0.25. With the band's anisotropy, the coupling is taken to add to the polaron's mass as α = 1.15 would in a round band. By direction and band, the masses run from about 0.12 to 1.7 or more, so one mass stands for them only roughly. Another valley at a point near k = (0, 0, 0.88), 0.12 eV further from the gap, is left out. None of these numbers for the electrons counts as a value, since they rest on that soft vibration.", "Holes, at the zone-boundary point k = (0.5, 0, 0.5): the conductivity mass is 0.76, and α uses ⟨√m⟩² = 1.3. Summed over the polar modes, α is 1.90, and with a mean phonon of 22 meV the length √(ħ/2mω) is 11.5 Å. The polaron is bound by 43.1 meV, and its mass is 1.3. With the band's anisotropy, the coupling is taken to add to the polaron's mass as α = 2.63 would in a round band. By direction and band, the masses run from about 0.35 to 29 or more, so one mass stands for them only roughly. None of these numbers for the holes counts as a value, since they rest on that soft vibration.", "The lowest vibration at Γ, at 9i cm⁻¹, is too near zero to tell whether the crystal would distort.", "With so narrow a calculated gap, ε∞ and a light band's mass can be far off, and the polarons' values with them."]}, "run_times": {"this_property": ["r²SCAN+rVV10 finite-difference Γ-point phonons with their ground state, 2 runs (16 atoms): 2.9 min (121 k-points) and 14 min (484 k-points) on 16 vCPUs (AMD EPYC).", "r²SCAN DFPT permittivity and Born charges with their ground state (16 atoms, 121 k-points, 225-point k-mesh for the density and further k-points of its own for the field's response): 1.7 min on 16 vCPUs (AMD EPYC).", "r²SCAN+rVV10 single point with band energies, 2 runs (16 atoms, 81 k-points): 21 s (bands at 99 k-points) and 21 s (bands at 105 k-points) on 16 vCPUs (AMD EPYC).", "r²SCAN+rVV10 single point with band energies, 4 runs (16 atoms, 81 k-points): from 12 s to 16 s (both of those: bands at 3 k-points) on 4 vCPUs (AMD EPYC), summing to 57 s.", "Together these used 5.2 vCPU-hours."]}}